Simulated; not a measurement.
{"formula": "Li2GeO3", "space_group": "Cmc2_1", "property": "piezoelectric response", "method": {"name": "r²SCAN, from the Berry phases and stresses of strained cells, the Born charges and the vibrations at Γ, at 0 K", "program": "dft", "known_error": "In our tests of r²SCAN on three crystals like wurtzite, d₃₃ was 2 to 20% from the measured one, and a soft crystal's coefficients, or those whose electrons' and atoms' parts largely cancel, can be much further off."}, "notes": ["The coefficients are the independent ones of one domain, in Voigt's notation, with x along a and y in the plane of a and b. e is for a held strain, and d for a free crystal. Both change sign in the inverted crystal.", "The remaining notes are on the crystal's structure and ground state.", "The gap in r²SCAN is typically 20 to 30% too narrow, by our tests."], "caution": "The crystal's structure or ground state is in some doubt; see the notes after the results.", "values": {"largest_longitudinal_e_C_per_m2": 1.09, "largest_longitudinal_d_pC_per_N": 11.1, "largest_shear_d_pC_per_N": 13.7, "size_of_hydrostatic_d_pC_per_N": 1.3, "largest_longitudinal_g_mV_m_per_N": 136, "largest_thickness_coupling_k2_percent": 11.4, "largest_shear_thickness_coupling_k2_percent": 11.5, "largest_clamped_film_e31f_C_per_m2": 0.74, "largest_harvesting_figure_GPa": 7.4, "e_C_per_m2": {"e15": -0.16, "e24": -0.22, "e31": -0.27, "e32": -0.39, "e33": 1.09}, "d_pC_per_N": {"d15": -3.4, "d24": -4.0, "d31": -4.1, "d32": -5.7, "d33": 11.1}, "elastic_constants_GPa": {"C11": 135, "C12": 47.0, "C13": 49.1, "C22": 124, "C23": 46.1, "C33": 140, "C44": 55.9, "C55": 46.6, "C66": 37.8}}, "structure": {"cell": {"a": 9.583, "b": 5.449, "c": 4.852}, "sites": [["Li", "8b", 0.1755, 0.158, 0], ["Ge", "4a", 0, 0.3209, 0.4912], ["O", "4a", 0, 0.3655, 0.8621], ["O", "8b", 0.1532, 0.1813, 0.3974]], "relaxed_in": "r²SCAN", "starting_structure": "a measured one from the Crystallography Open Database"}, "ground_state": {"method": "r²SCAN", "program": "dft", "energy_above_hull_meV_per_atom": 5, "magnetic_order": "none"}, "notes_on_the_results": {"notes": ["The longitudinal e is largest in size along c, at +1.09 C/m². Of that, −0.37 comes from the electrons with the atoms held, and +1.46 from the atoms' shifts.", "A plate's most nearly longitudinal thickness vibration has a coupling k² of up to 11.4%, with the plate's normal along c. Along it, the static permittivity with the cell held is 7.5, and the stiffness against stretching is 140 GPa. A shear thickness vibration's k² is up to 11.5%, with the normal along (x, y, z) = (0.00, 0.58, 0.81). Its motion is along (x, y, z) = (0.00, 0.83, −0.56), with an e of 0.60 C/m² in size and a stiffness at zero field of 44.4 GPa. The static permittivity along that normal is 7.0.", "In a film that its substrate holds in the plane, the transverse coefficient e₃₁,f, which is the charge on its faces for a stretch in the plane, is up to 0.74 C/m² in size, with the film's normal along c. With that normal, e₃₁,f is −0.74 C/m² for a stretch along (x, y, z) = (0.00, 1.00, 0.00), against −0.66 for one across that. Of the −0.74, +0.34 comes from the electrons with the atoms held, and −1.08 from the atoms' shifts. The harvesting figure e₃₁,f²/ε is up to 7.4 GPa, with the normal along c, where the film's relative permittivity is 8.4.", "In size, the largest longitudinal d is 11.1 pC/N, along c. The largest voltage coefficient g of a plate with electrodes on its faces, which is d over the free crystal's permittivity, both along its normal, is 136 mV m/N, along c. The largest shear coefficient of any cut is 13.7 pC/N in size, with the field along (x, y, z) = (0.00, 0.55, 0.84), and the shear in a plane that contains the field. The hydrostatic coefficient, which is the polarisation that an equal pressure on all sides gives, is 1.3 pC/N in size. For a field along the polar axis, in whichever sense gives the larger result, the least of the three principal strain coefficients is −5.7 pC/N.", "The remaining notes are on the crystal's structure and ground state.", "The crystal lies 5 meV per atom above another structure of this formula, one built by analogy with a form of Li₂SnO₃, in space group C2/c."]}, "run_times": {"this_property": ["r²SCAN DFPT Γ-point phonons, permittivity and Born charges with their ground state (12 atoms, 96 k-points, further k-points of its own for the field's response): 35 s on 4 vCPUs (AMD EPYC 9R45).", "r²SCAN single point with Berry-phase polarisation, 7 runs (12 atoms, 5×5×5 k-mesh): 6 to 16 s each on 4 vCPUs, summing to 70 s.", "Together these used 7.0 vCPU-minutes."]}}